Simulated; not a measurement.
{"material": "amorphous SiO₂/largely crystalline HfO₂ with an oxide layer of 75% V and 25% Tc", "family": "dipole layers between amorphous silica and largely crystalline hafnia", "design": {"dopant": "Tc", "codopant": "V", "share": 75}, "added_cations_1e14_per_cm2": {"Tc": 1.81, "V": 5.44}, "method": "Learned potentials made this structure. NEP89 quenched the two films, and PET-MAD relaxed them, and then, with every mass set to 25 u, melted the middle of the stack at 5000 K, held it at 3200 K for 4.5 ps, cooled it to 1400 K in 9 ps and then to 100 K, and relaxed it. r²SCAN at 500 eV (PAW, Γ point, dipole correction) then relaxed it for up to 12 steps, towards 0.12 eV/Å. Atoms tagged 0 stayed where the potentials put them, and those tagged 2 moved as one body. The undoped stacks' and crystalline oxides' values were calculated beforehand in the DFT code, with the same PAW files. A threshold shift is the vacuum step of a blank, which is the same stack with a layer of HfO₂, less this stack's. In trials with Tc alone, no chain of bonds joined the silica to the hafnia in 8 of 11 cells. The shift of such a cell is that of two separate faces with the oxide between them, and not of a bonded gate stack.", "check_against_measurements": "This method missed its check: for six elements, differences between mean shifts were 0.32 V off, where 0.25 was allowed and predicting no change gives 0.44. That supports a large change's direction, and not its size. The other quantities are unchecked. No measured shift was compared for Tc. No measured shift was compared for V.", "limits": "There is no silicon channel, gate metal or fixed charge, and the layer was put at the interface by hand. The potentials have no explicit long-range electrostatics. PET-MAD's energies favour large dipoles more than r²SCAN's do, so it probably exaggerates differences between layers. The slab's free faces can set its gap. The melt's height is fixed by an assumed volume for each oxide, which the added thickness mostly repeats.", "note": "This is one small glass. Its step scatters from glass to glass by 0.6 to 1.2 V, depending on the layer, so only the mean of many is a prediction. A state's shares are as the DFT code divides it among the atoms, and another division would give other shares.", "zero_of_the_shifts": "The blank only adds HfO₂ to HfO₂, which should shift nothing, yet its vacuum step lies 0.26 ± 0.05 V from that of the stack with no layer, for an unknown cause. So the zero of these shifts is unsure by about that much, and those from the blank were mostly more negative than the measured ones. This layer's mean shift is negative from the blank and positive from the stack with no layer, so the calculation doesn't show which way it moves a threshold.", "r2SCAN": {"vacuum_step_hafnia_less_silica_eV": 0.13, "slab_gap_eV": 1.029, "highest_filled_state_shares": {"O": 0.95, "Si": 0.0, "Hf": 0.05, "V": 0.0, "Tc": 0.0}, "lowest_empty_state_shares": {"O": 0.49, "Si": 0.01, "Hf": 0.01, "V": 0.01, "Tc": 0.48}, "threshold_shift_V": -1.959, "largest_force_left_eV_per_angstrom": 1.498, "dopants": {"Tc": {"effective_coordination_number": 3.86, "oxygen_bond_angstrom": 1.713, "share_of_its_oxygens_on_Si": 0.25, "share_of_its_oxygens_on_Hf": 0.25}, "V": {"effective_coordination_number": 3.75, "oxygen_bond_angstrom": 1.71, "share_of_its_oxygens_on_Si": 0.17, "share_of_its_oxygens_on_Hf": 0.75}}, "Si_O_Si_bridges": 45, "oxygens_on_one_Si": 6, "O_O_bonds": 0}, "structure_from_the_learned_potentials": {"cell_angstrom": [10.5, 10.5, 31.0], "elements": "O O Si O O Si O O O O Si Si O Si O O Si Si Si O Si O O O Si Si O O O O Si Si O O O O Si O O O O O Si O Si Si O Si O O O O Si O O O O O O O O Si O Si Si Si O O Si O O O O O Hf O O O O O O Hf Hf Hf Hf O Hf Hf O O O O O O O Hf O Hf O O O O O O Hf O Hf Hf O O Hf O Hf O O O O O Hf Hf Hf O O Hf O O O Hf O O O Hf Hf O O Hf O O O O Hf Hf O O O O V O O O Tc V O O O O O O V V O V O O O O O O Tc V O O O O", "tags": "100111001101111001110010100101000110100000010100001100010110011111110101211221212111122111112222212112211222112221221111111122221112212212112222111111111111111111111111111111", "positions_angstrom": [[0.482, 7.269, 10.131], [4.109, 6.675, 7.621], [1.584, 4.051, 8.144], [0.404, 1.996, 10.989], [7.016, 6.373, 11.414], [0.306, 6.316, 11.448], [2.352, 7.379, 5.868], [8.678, 5.124, 7.761], [5.232, 2.261, 9.729], [9.103, 3.471, 9.872], [1.629, 8.667, 6.588], [8.064, 6.589, 12.638], [1.199, 9.896, 10.6], [1.585, 8.449, 9.854], [9.49, 8.332, 19.883], [1.655, 8.47, 8.215], [7.398, 9.168, 8.677], [3.372, 2.21, 13.18], [6.582, 8.842, 14.132], [10.49, 3.175, 14.086], [3.836, 0.393, 6.446], [2.869, 3.189, 7.676], [2.212, 1.188, 12.61], [0.127, 3.354, 7.98], [3.283, 6.778, 11.672], [7.943, 5.652, 6.397], [7.91, 9.407, 5.577], [3.803, 10.245, 16.883], [6.96, 10.434, 7.757], [2.988, 7.983, 10.596], [5.672, 6.67, 8.041], [6.789, 10.482, 6.136], [5.194, 10.15, 5.896], [2.807, 1.365, 10.13], [4.99, 10.283, 10.418], [5.534, 3.272, 6.802], [1.618, 0.914, 11.094], [0.074, 8.82, 6.1], [6.182, 8.06, 8.737], [6.534, 6.389, 6.71], [7.602, 4.289, 5.525], [2.514, 9.981, 6.194], [3.943, 3.288, 6.447], [6.923, 1.251, 11.508], [9.007, 8.393, 6.303], [6.404, 10.215, 11.255], [3.984, 0.674, 8.052], [2.973, 6.073, 6.615], [8.116, 2.613, 7.428], [3.692, 1.853, 5.692], [8.335, 5.176, 13.546], [1.456, 4.149, 9.781], [9.042, 3.619, 8.276], [3.614, 4.779, 5.793], [7.008, 1.477, 5.492], [3.887, 6.856, 13.181], [8.846, 6.849, 5.75], [1.797, 6.234, 12.042], [10.351, 4.738, 11.601], [8.65, 8.45, 7.902], [5.913, 5.393, 9.009], [4.263, 0.98, 9.572], [6.106, 9.439, 12.658], [0.114, 3.528, 10.546], [5.868, 2.451, 11.215], [5.923, 5.386, 10.662], [7.638, 7.694, 13.696], [6.425, 3.943, 11.187], [7.038, 2.917, 6.262], [7.541, 9.567, 10.251], [1.665, 5.462, 7.366], [4.69, 2.166, 12.285], [0.352, 6.059, 25.502], [5.614, 4.795, 13.566], [7.701, 4.656, 21.442], [7.992, 7.8, 23.493], [5.272, 0.805, 23.688], [9.087, 9.503, 21.98], [8.036, 2.549, 25.447], [1.587, 9.694, 21.042], [0.346, 2.559, 25.507], [3.402, 4.633, 17.413], [8.046, 7.788, 21.241], [8.656, 5.527, 18.219], [0.269, 2.455, 16.571], [0.345, 9.562, 25.508], [6.744, 4.3, 25.074], [2.922, 7.969, 21.252], [1.303, 0.712, 15.992], [2.184, 6.272, 17.357], [0.258, 4.973, 18.751], [3.742, 6.036, 21.742], [7.992, 4.298, 23.489], [8.036, 9.545, 25.453], [5.271, 4.305, 23.684], [1.494, 7.81, 25.079], [0.021, 0.807, 23.691], [8.125, 0.686, 21.35], [2.742, 7.816, 23.492], [6.445, 6.272, 21.653], [6.921, 9.536, 20.65], [7.992, 0.797, 23.495], [5.271, 7.808, 23.686], [7.349, 3.829, 17.767], [10.412, 3.004, 20.252], [0.019, 7.81, 23.692], [4.156, 2.556, 23.974], [6.742, 7.8, 25.078], [3.987, 2.541, 21.886], [5.063, 6.222, 17.799], [1.492, 0.81, 25.082], [8.041, 6.044, 25.448], [9.407, 2.554, 23.976], [0.72, 9.78, 18.487], [5.595, 2.553, 25.502], [2.787, 9.561, 25.452], [8.766, 4.217, 19.837], [0.434, 5.854, 14.427], [2.772, 4.126, 21.278], [5.208, 6.113, 19.984], [5.852, 10.274, 19.099], [8.962, 2.615, 21.814], [4.432, 7.92, 19.957], [3.058, 0.797, 21.239], [2.743, 4.308, 23.488], [2.792, 6.06, 25.443], [2.79, 2.563, 25.45], [9.409, 6.054, 23.976], [9.782, 0.757, 20.227], [6.809, 1.517, 19.955], [0.899, 4.462, 21.218], [9.405, 9.557, 23.979], [6.741, 0.8, 25.079], [3.977, 9.57, 21.947], [5.599, 6.054, 25.498], [4.159, 6.057, 23.97], [3.521, 4.843, 19.493], [0.021, 4.305, 23.69], [9.064, 6.099, 21.859], [6.107, 4.06, 20.125], [1.497, 4.307, 25.077], [4.155, 9.557, 23.977], [5.594, 9.553, 25.505], [2.742, 0.814, 23.495], [4.072, 5.221, 15.593], [7.211, 10.047, 14.997], [6.309, 2.934, 18.713], [2.727, 9.288, 14.585], [4.362, 5.756, 10.975], [10.354, 2.403, 18.359], [2.888, 0.142, 15.541], [0.91, 6.509, 18.451], [6.633, 2.24, 15.088], [9.548, 7.028, 12.181], [6.575, 1.036, 17.563], [9.506, 4.392, 16.221], [5.587, 8.041, 15.182], [7.468, 6.526, 16.674], [7.356, 1.1, 15.917], [6.02, 7.333, 16.812], [3.726, 1.476, 14.638], [0.116, 9.652, 19.947], [7.439, 6.523, 19.463], [4.819, 3.105, 17.981], [4.142, 0.465, 19.632], [9.02, 1.513, 15.993], [6.206, 8.694, 17.786], [1.547, 7.262, 19.901], [9.781, 4.66, 14.505], [4.124, 5.186, 13.912], [3.026, 3.767, 13.431], [9.988, 7.044, 17.671], [1.809, 2.226, 20.547], [2.012, 3.426, 16.714]]}, "structure_after_r2SCAN": {"cell_angstrom": [10.5, 10.5, 31.0], "elements": "O O Si O O Si O O O O Si Si O Si O O Si Si Si O Si O O O Si Si O O O O Si Si O O O O Si O O O O O Si O Si Si O Si O O O O Si O O O O O O O O Si O Si Si Si O O Si O O O O O Hf O O O O O O Hf Hf Hf Hf O Hf Hf O O O O O O O Hf O Hf O O O O O O Hf O Hf Hf O O Hf O Hf O O O O O Hf Hf Hf O O Hf O O O Hf O O O Hf Hf O O Hf O O O O Hf Hf O O O O V O O O Tc V O O O O O O V V O V O O O O O O Tc V O O O O", "tags": "100111001101111001110010100101000110100000010100001100010110011111110101211221212111122111112222212112211222112221221111111122221112212212112222111111111111111111111111111111", "positions_angstrom": [[0.415, 7.33, 10.152], [4.109, 6.675, 7.621], [1.584, 4.051, 8.144], [0.399, 2.047, 10.973], [6.881, 6.436, 11.412], [0.212, 6.39, 11.479], [2.352, 7.379, 5.868], [8.678, 5.124, 7.761], [5.194, 2.336, 9.716], [9.099, 3.522, 9.875], [1.629, 8.667, 6.588], [7.912, 6.629, 12.659], [1.155, 9.94, 10.575], [1.536, 8.486, 9.851], [8.806, 9.608, 19.673], [1.655, 8.47, 8.215], [7.398, 9.168, 8.677], [3.347, 2.221, 13.162], [6.499, 8.992, 14.099], [10.352, 3.299, 14.379], [3.836, 0.393, 6.446], [2.869, 3.189, 7.676], [2.175, 1.204, 12.6], [0.127, 3.354, 7.98], [3.212, 6.816, 11.656], [7.943, 5.652, 6.397], [7.91, 9.407, 5.577], [3.438, 10.58, 17.124], [6.96, 10.434, 7.757], [2.941, 8.025, 10.581], [5.672, 6.67, 8.041], [6.789, 10.482, 6.136], [5.194, 10.15, 5.896], [2.795, 1.382, 10.121], [5.025, 10.34, 10.368], [5.534, 3.272, 6.802], [1.595, 0.948, 11.08], [0.074, 8.82, 6.1], [6.182, 8.06, 8.737], [6.534, 6.389, 6.71], [7.602, 4.289, 5.525], [2.514, 9.981, 6.194], [3.943, 3.288, 6.447], [6.942, 1.346, 11.422], [9.007, 8.393, 6.303], [6.442, 10.303, 11.2], [3.984, 0.674, 8.052], [2.973, 6.073, 6.615], [8.116, 2.613, 7.428], [3.692, 1.853, 5.692], [8.262, 5.211, 13.504], [1.454, 4.186, 9.777], [9.042, 3.619, 8.276], [3.614, 4.779, 5.793], [7.008, 1.477, 5.492], [3.898, 6.908, 13.117], [8.846, 6.849, 5.75], [1.7, 6.382, 12.118], [10.349, 4.785, 11.617], [8.65, 8.45, 7.902], [5.913, 5.393, 9.009], [4.258, 1.031, 9.562], [6.137, 9.572, 12.604], [0.11, 3.587, 10.553], [5.823, 2.498, 11.216], [5.825, 5.428, 10.66], [7.391, 7.665, 13.755], [6.295, 4.017, 11.287], [7.038, 2.917, 6.262], [7.574, 9.605, 10.228], [1.665, 5.462, 7.366], [4.646, 2.117, 12.252], [-0.51, 7.113, 25.436], [5.52, 4.907, 13.946], [6.973, 5.782, 21.378], [7.13, 8.854, 23.427], [4.41, 1.859, 23.622], [8.195, 10.543, 21.905], [7.175, 3.603, 25.381], [0.854, 10.754, 20.736], [-0.515, 3.613, 25.441], [2.667, 5.28, 17.413], [7.296, 8.836, 21.078], [8.083, 6.365, 18.157], [-0.184, 2.583, 16.939], [-0.517, 10.616, 25.442], [5.883, 5.354, 25.008], [2.109, 9.008, 21.136], [1.138, 1.087, 15.941], [1.562, 6.975, 17.179], [-0.4, 5.896, 18.763], [2.914, 7.08, 21.627], [7.131, 5.352, 23.423], [7.175, 10.599, 25.387], [4.41, 5.359, 23.618], [0.632, 8.864, 25.013], [-0.84, 1.861, 23.625], [7.272, 1.683, 21.292], [1.88, 8.87, 23.426], [5.671, 7.416, 21.454], [6.136, 10.559, 20.437], [7.13, 1.851, 23.429], [4.41, 8.862, 23.62], [6.684, 4.745, 17.737], [9.616, 3.972, 20.28], [-0.842, 8.864, 23.626], [3.295, 3.61, 23.908], [5.881, 8.854, 25.011], [3.218, 3.576, 21.807], [4.404, 6.926, 17.768], [0.63, 1.864, 25.016], [7.18, 7.098, 25.382], [8.546, 3.608, 23.91], [-0.14, 11.403, 18.16], [4.734, 3.607, 25.436], [1.926, 10.615, 25.386], [8.004, 5.149, 19.82], [0.326, 6.005, 14.505], [1.929, 5.124, 21.254], [4.308, 7.1, 19.92], [5.094, 11.109, 18.79], [8.061, 3.617, 21.766], [3.618, 8.93, 19.827], [2.38, 1.859, 21.084], [1.881, 5.362, 23.422], [1.931, 7.114, 25.377], [1.928, 3.617, 25.384], [8.548, 7.108, 23.909], [9.024, 1.807, 20.299], [6.156, 2.472, 19.568], [0.064, 5.441, 21.234], [8.544, 10.611, 23.913], [5.879, 1.854, 25.013], [3.146, 10.6, 21.856], [4.737, 7.108, 25.432], [3.298, 7.111, 23.904], [2.734, 5.744, 19.453], [-0.84, 5.359, 23.624], [8.313, 7.202, 21.8], [5.342, 5.153, 20.158], [0.635, 5.361, 25.011], [3.293, 10.611, 23.911], [4.733, 10.607, 25.439], [1.881, 1.868, 23.429], [3.539, 5.503, 15.586], [7.323, 10.077, 14.967], [5.649, 4.033, 18.838], [2.368, 9.374, 14.894], [4.247, 5.766, 10.917], [9.428, 3.368, 18.433], [2.642, 0.339, 15.643], [0.306, 7.363, 18.284], [6.393, 2.124, 14.536], [9.402, 7.064, 12.166], [6.023, 1.22, 17.106], [9.086, 4.825, 16.235], [5.216, 8.565, 15.066], [6.892, 7.194, 16.657], [7.084, 1.242, 15.689], [5.436, 7.975, 16.782], [3.639, 1.483, 14.636], [-0.591, 10.875, 19.676], [7.043, 7.487, 19.435], [4.199, 3.869, 18.033], [3.495, 1.484, 19.527], [8.664, 1.897, 16.015], [5.6, 9.265, 17.815], [0.852, 8.289, 19.657], [9.653, 4.836, 14.61], [3.979, 5.276, 13.966], [3.014, 3.782, 13.404], [9.404, 7.938, 17.549], [1.066, 3.243, 20.439], [1.353, 3.925, 16.914]]}, "run_times": ["melt and quench of 2 cells with the learned potential PET-MAD, 64 runs (174 atoms): 2,580 to 5,944 s each on 4 vCPUs (AMD EPYC, Intel Xeon).", "r²SCAN relaxation, 127 runs (174 atoms): 127 to 1,290 s each on 16 vCPUs (AMD EPYC, Intel Xeon).", "HSE06 single point, 4 runs (174 atoms): 1,443 to 2,003 s each on 16 vCPUs (Intel Xeon)."]}